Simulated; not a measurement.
{"formula": "MnFeAl2", "space_group": "I4/mmm", "property": "magnetic ground state among collinear orders", "method": {"name": "r²SCAN", "program": "dft", "known_error": "On metals of V to Ni other than oxides and halides in our tests, it told rightly whether a magnet has a net moment or is an antiferromagnet in 82 of 96, made strong magnets' net moments 14% too large on average, and gave moments to 13 of 22 that have no magnetic order. Its competing phases and elements may have used any of our builds. Put on one zero, their energies agreed within 0.13 meV per atom in nine of ten, but about one magnetic run in fifty ended in another state."}, "notes": ["The moments are spins alone, and a site's is that within a sphere whose radius is about 0.4 of its atom's shortest bond.", "Plain r²SCAN's moments in the antiferromagnetic metals that we tested were about right where the measured ones are large, but 1 to 2 μB too high where those are about 2 μB or less. Plain r²SCAN also gives moments, small or large, to many metals that have no magnetic order."], "caution": "Some of these results are doubtful; see the notes after them.", "structure": {"cell": {"a": 3.808, "c": 7.378}, "sites": [["Mn", "2a", 0, 0, 0], ["Fe", "2b", 0, 0, 0.5], ["Al", "4d", 0, 0.5, 0.25]], "relaxed_in": "r²SCAN", "starting_structure": "a calculated one from the Alexandria database"}, "values": {"magnetic_order": "antiferromagnetic", "kind_of_order_is_decided_in_this_method": true, "net_moment_μB_per_formula_unit": 0.0, "site_moments_μB": {"Mn": [3.24, -3.24], "Fe": [2.45, -2.45]}, "list_of_orders": [{"order": "the ground state's order (spins opposed in none of the Fe–Mn pairs at 2.69 Å, all at 3.69 Å and none of the Mn–Mn pairs at 3.81 Å)", "energy_meV_per_magnetic_atom": -27}, {"order": "parallel spins", "energy_meV_per_magnetic_atom": 0}, {"order": "spins opposed in half of the Fe–Mn pairs at 2.69 Å, half at 3.69 Å and none of the Mn–Mn pairs at 3.81 Å", "energy_meV_per_magnetic_atom": 71}, {"order": "spins opposed in all of the Fe–Mn pairs at 2.69 Å, none at 3.69 Å and none of the Mn–Mn pairs at 3.81 Å", "energy_meV_per_magnetic_atom": 106}]}, "measured": ["Measured on MnAl2Fe (alloy, Pm-3m): saturation moment per atom 0.4725 μB (5 K, vibrating sample magnetometry)."], "ground_state": {"method": "r²SCAN", "program": "dft", "energy_above_hull_meV_per_atom": 0}, "notes_on_the_results": {"notes": ["By their coarse meshes of k-points, the list's energies can be several meV off.", "The crystal's relaxation began in space group Fm-3m with 4 atoms in the primitive cell, and didn't keep that symmetry.", "Spins are parallel out to 2.69 Å, and opposed in all of the Fe–Mn pairs at 3.69 Å and in none of the Fe–Fe pairs at 3.81 Å. The spins form alternating (001) layers, 3.7 Å apart. In the usual cubic axes of the undistorted crystal, they are (100) layers.", "This is the lowest state found from 27 collinear starts. The list's distances and energies, per Mn or Fe atom, are from rougher runs with fewer k-points, on one structure close to the final one. With the two compared states relaxed and with the full k-points, this state lies 178 meV per Mn or Fe atom below the state whose large Mn spins are parallel. In the list, the lowest state with parallel spins has a net 5.4 μB per formula unit, and the compared run has 2.8. The list leaves out further states, from +109 up.", "A start with parallel spins that is relaxed from this order's structure ends 30 meV per Mn or Fe atom above it. So the larger difference holds a change of structure, and isn't only a coupling of the spins.", "Parallel spins lie far closer to this order in the list, so they have a lower state than the one that was relaxed. The final difference is then too large for a coupling of the spins."]}}